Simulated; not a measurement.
{"formula": "Sc3InS6", "space_group": "R3", "property": "point defect", "of": {"defect": "S vacancy", "site": ["S", "9b", 0.0015, 0.69, 0.5972]}, "method": {"name": "HSE06 supercell at one k-point, with the atoms held where r²SCAN left them after a search in PBEsol, and corrected for its size", "program": "VASP 6.6.1, with our DFT code for the band gap and the permittivities, and pydefect 0.10.1 for the correction", "known_error": "Seven anion vacancies' levels were 0.5 eV from measured ones on average."}, "notes": ["Only the nearest neighbours are listed, so longer bonds may be left out.", "The remaining notes are on the crystal's structure and ground state.", "The gap in r²SCAN is typically 20 to 30% too narrow, by our tests."], "caution": "Some of these results are doubtful; see the notes after them.", "values": {"host_band_gap_eV": 2.4, "stable_charges": [2, 0], "further_charges_may_be_stable": true, "transition_levels": [{"charges": "+2/0", "above_valence_band_eV": 1.77, "below_conduction_band_eV": 0.63}]}, "structure": {"cell": {"a": 6.495, "c": 17.626}, "sites": [["Sc", "3a", 0, 0, 0], ["Sc", "3a", 0, 0, 0.1958], ["Sc", "3a", 0, 0, 0.5049], ["In", "3a", 0, 0, 0.7017], ["S", "9b", 0.0015, 0.69, 0.5972], ["S", "9b", 0.0107, 0.3102, 0.0975]], "relaxed_in": "r²SCAN", "starting_structure": "a calculated one from the Alexandria database"}, "ground_state": {"method": "r²SCAN", "program": "our DFT code", "energy_above_hull_meV_per_atom": 45, "magnetic_order": "none"}, "notes_on_the_results": {"notes": ["Charges from +2 to 0 were calculated, in a supercell of 50 atoms whose images lie 9.5 Å apart. There, at one mean-value k-point, away from Γ, VASP relaxed eight defect structures with PBEsol, and then, with r²SCAN, the best at each charge that the defect held. A relaxation stops, often at its first step in the second functional, once it is predicted to gain under 4 meV more in the first or 8 meV in the second, and that gain is counted. One that runs out of steps may have up to 50 meV left. The size correction (after Kumagai and Oba) uses a static permittivity of 20 to 23 by axis. Of two sites it is on the one that is lowest at a charge of +2, by 0.10 eV in PBEsol. Its other charges were started only there, and on another site its levels may differ.", "VASP then ran HSE06 on three of the defect's structures and on the perfect cell, with the atoms held. Those are the states that were stable in r²SCAN or might become so, and the hybrid hasn't tested any other charge. The valence-band top is the perfect cell's highest level, moved by r²SCAN's step from its k-point to the true top, and the gap of 2.4 eV is HSE06's by our DFT code.", "As the Fermi level rises through the gap, the defect's charge goes from +2 to 0. (+2/0) lies 1.77 eV above the valence-band top and 0.63 eV below the conduction-band bottom. It takes more than one electron at once (negative U), and there the charge +1 lies 0.31 eV higher. No negative state was found to be stable in the gap.", "Counting from the valence-band top, the study from r²SCAN's energies, in the same gap, has (+2/0) at 1.66 eV.", "At a charge of +2, its 3 nearest Sc (at first 2.55 to 2.59 Å away) move about 0.3 Å outwards, and its nearest In (at first 2.73 Å away) moves about 0.2 Å outwards. At a charge of 0, one In atom nearby moves 1.4 Å towards the site, and then has 4 S at 2.61 to 3.04 Å and 2 Sc at 3.17 Å.", "No run was made at a negative charge, since the search stops where PBEsol shows no level of the defect's own for more electrons, so such a state isn't ruled out.", "HSE06 often makes so wide a gap too narrow, by a few tenths of an eV or, in the widest, by over 2 eV, so levels may lie further from one edge or both than is given, and one just inside the true gap may be missed."]}, "run_times": {"this_property": ["Our DFT code, r²SCAN single point (10 atoms, 50 k-points): 7 s on 4 vCPUs (Intel Xeon 6975P-C).", "Our DFT code, HSE06 single point with band energies (10 atoms, 50 k-points, bands at 2 k-points): 57 s on 16 vCPUs (AMD EPYC).", "Our DFT code, r²SCAN single point with band energies (10 atoms, 98 k-points, bands at 4 k-points): 12 s on 4 vCPUs (Intel Xeon Platinum 8259CL).", "Our DFT code, r²SCAN DFPT Γ-point phonons, permittivity and Born charges with their ground state (10 atoms, 81 k-points, further k-points of its own for the field's response): 5 s on one H100 GPU.", "pydefect, finite-size charge corrections, 10 runs: 2 to 3 s each on 4 vCPUs, summing to 23 s.", "Its runs, timed or not, include those on the perfect crystal, and the semilocal search for the defect's structures."]}}